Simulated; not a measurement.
{"formula": "Mo3Ir", "space_group": "Pm-3n", "property": "surface energy and work function", "of": {"face": "(1 1 0)", "terminations": ["Mo, with Ir at 0.88 Å beneath it as cut", "Mo, with Mo at 0.88 Å and Ir at 1.76 Å beneath it as cut"]}, "method": {"name": "r²SCAN on a slab", "program": "dft", "known_error": "In our r²SCAN tests, work functions were 0.2 eV too low on average and up to 0.7 (37 faces of 16 crystals), and five elements' mean surface energies within 21% of measurement; compounds' are untested."}, "notes": ["The surface stress is rough: in our test on one face of a metal, it went from 0.8 to 1.9 N/m with the mesh and the thickness.", "The cut breaks 40.1 Mo–Mo (2.48 to 3.04 Å) and 22.9 Mo–Ir (2.78 Å) bonds per nm², for the two new faces together.", "The slab's two sides differ, so its energy and stress are their means, and any pair of numbers is in the order of the terminations.", "The slab is bare and stoichiometric. A learned potential (PET-OMat) chose its cut and starting positions, from which r²SCAN relaxed it, with its middle held. A reconstruction may have been missed, and no other thickness was tried.", "The values leave out spin–orbit coupling."], "values": {"mean_surface_energy_J_per_m2": 3.1, "work_function_eV": [4.19, 4.29], "mean_tensile_surface_stress_averaged_over_directions_N_per_m": 0.8, "outer_atoms_move_out_from_slab_middle_A": [{"Mo": -0.26}, {"Mo": -0.29}]}, "structure": {"cell": {"a": 4.967}, "sites": [["Mo", "6c", 0.25, 0, 0.5], ["Ir", "2a", 0, 0, 0]], "relaxed_in": "r²SCAN", "starting_structure": "a calculated one from the Materials Project", "slab": {"atoms": 24, "thickness_A": 10.5, "surface_cell": {"a": 4.97, "b": 7.02, "gamma": 90.0}}}, "ground_state": {"method": "r²SCAN", "program": "dft", "energy_above_hull_meV_per_atom": 75, "magnetic_order": "none"}, "notes_on_the_results": {"notes": ["Another cut of this face gives 3.05 J/m²."]}, "run_times": {"this_property": ["The learned potential PET-OMat, first guess at the structure, which DFT may not use (8 atoms): 9 s on 4 vCPUs (AMD EPYC).", "The learned potential PET-OMat, screening and relaxations of candidate slabs, 3 runs (at most 112 atoms): from 48 s (1 face) to 99 s (8 faces) on 16 vCPUs, summing to 3.3 min.", "r²SCAN relaxation in a fixed cell, 6 runs (cell with vacuum): from 2.5 min (24 atoms, 48 k-points, 6 steps) to 23 min (64 atoms, 18 k-points, 17 steps) on 16 vCPUs (AMD EPYC), summing to 49 min.", "r²SCAN single point, 8 runs: from 22 s (16 atoms, 836 k-points) to 10 min (64 atoms, 40 k-points, cell with vacuum) on 16 vCPUs (AMD EPYC), summing to 16 min.", "r²SCAN single point, 4 runs: from 24 s (8 atoms, 1,694 k-points) to 94 s (16 atoms, 896 k-points) on 4 vCPUs, summing to 4.0 min.", "Together these used 18 vCPU-hours.", "These runs were for 6 cuts of its faces together."]}}